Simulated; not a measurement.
{"formula": "Rb2CuScBr6", "space_group": "Fm-3m", "property": "relaxed structure and formation energy", "method": {"name": "r²SCAN+rVV10", "program": "dft"}, "notes": ["A learned potential took the relaxation's first steps, and DFT finished it. No distortion of lower symmetry was looked for, except any that an order of spins or orbitals brings, so the crystal may be unstable against one.", "The hull is built from a list of measured and predicted phases of these elements, in the same method. Most of those were relaxed by a learned potential and then loosely by DFT, which in a few left the potential's cell as it was.", "In our tests the cohesive energies of 22 transition metals missed by 0.4 eV per atom on average, and a compound carries its elements' errors in proportion.", "The formation energy is relative to bcc Rb, fcc Cu, hcp Sc (ferromagnetic in r²SCAN+rVV10, unlike the real metal; the moments lower that metal by about 40 meV per Sc atom) and solid Br₂.", "Our list of phases has no other structure of this formula, so none was compared.", "r²SCAN binds monovalent Cu in halides too weakly against divalent Cu and the metal, by 0.3 to 0.5 eV for each Cu atom in our tests against measurement. So it makes the real CuCl, CuBr and CuI unstable, and halides with less Cu too stable.", "r²SCAN+rVV10 puts Cu's and Ag's filled d levels too high, so such a compound's gap is typically 1 to 2 eV too narrow, and can close."], "structure": {"cell": {"a": 10.541}, "sites": [["Rb", "8c", 0.25, 0.25, 0.25], ["Cu", "4a", 0, 0, 0], ["Sc", "4b", 0.5, 0.5, 0.5], ["Br", "24e", 0.2495, 0, 0]], "relaxed_in": "r²SCAN+rVV10", "before_relaxation": {"source": "a calculated one from the Open Quantum Materials Database", "space_group": "Fm-3m", "cell": {"a": 10.714}, "sites": [["Rb", "8c", 0.25, 0.25, 0.25], ["Cu", "4a", 0, 0, 0], ["Sc", "4b", 0.5, 0.5, 0.5], ["Br", "24e", 0.2509, 0, 0]]}}, "values": {"formation_energy_eV_per_atom": -1.652, "energy_above_hull_meV_per_atom": 36, "cohesive_energy_eV_per_atom": 3.54, "band_gap_eV": 2.03, "gap_is_direct": false, "least_direct_gap_eV": 2.07, "density_g_per_cm3": 4.3, "volume_Å3_per_atom": 29.28, "magnetic_order": "none", "dimensions_of_bonding": 3, "is_polar": false, "nearest_neighbours_Å": {"Cu–Br": 2.63, "Sc–Br": 2.64, "Rb–Br": 3.73}, "neighbours": {"Rb": "12 Br at 3.73 Å [RbBr₁₂ cuboctahedron]", "Cu": "6 Br at 2.63 Å [CuBr₆ octahedron]", "Sc": "6 Br at 2.64 Å [ScBr₆ octahedron]", "Br": "1 Cu at 2.63 Å, 1 Sc at 2.64 Å (Cu–Br–Sc 180°) and 4 Rb at 3.73 Å"}, "lowest_mixture_of_other_formulas": [{"formula": "Rb3Sc2Br9", "space_group": "P6_3/mmc", "share_of_atoms": 0.467, "formation_energy_eV_per_atom": -2.017, "structure_is_from": "the Materials Project"}, {"formula": "Rb3ScBr6", "space_group": "Pnma", "share_of_atoms": 0.333, "formation_energy_eV_per_atom": -2.027, "structure_is_by_analogy": true}, {"formula": "Cu3Br4", "space_group": "P-43m", "share_of_atoms": 0.175, "formation_energy_eV_per_atom": -0.405, "structure_is_from": "OQMD"}, {"formula": "Cu", "share_of_atoms": 0.025}], "energy_above_that_mixture_meV_per_atom": 36}, "notes_on_the_results": {"notes": ["Through its 6 Br, Cu shares corners with 6 Sc. Through its 6 Br, Sc shares corners with 6 Cu. That count leaves out Rb.", "No moments survive from a start with parallel spins.", "The band gap is indirect, from L to Γ. The least direct gap lies at L."], "on_the_method": {"known_error": "On compounds with a large volume per atom in our tests, it missed measured formation enthalpies by 0.06 eV per atom and volumes by 1.7% on average. Its competing phases and elements may have used any of our builds. Put on one zero, their energies agreed within 0.13 meV per atom in nine of ten, but about one magnetic run in fifty ended in another state."}}, "run_times": {"relaxation_and_ground_state": ["The learned potential PET-MAD, first guess at the structure, which DFT may not use (10 atoms): 12 s on 4 vCPUs (AMD EPYC).", "r²SCAN+rVV10 single point, 2 runs (10 atoms): 9 s (5×5×5 k-mesh) and 11 s (3×3×3 k-mesh, spin-polarised) on 4 vCPUs (Intel Xeon).", "r²SCAN+rVV10 relaxation (10 atoms, 3×3×3 k-mesh, 5 steps): 14 s on 4 vCPUs (Intel Xeon).", "r²SCAN+rVV10 single point with band energies, 2 runs (10 atoms, 3×3×3 k-mesh): 6 s (bands at 21 k-points) and 10 s (bands at 5 k-points) on 4 vCPUs (Intel Xeon).", "Together these used 4.1 vCPU-minutes."]}}